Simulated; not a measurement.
{"formula": "PdPt4Au4", "space_group": "I4/mmm", "property": "optical response and colour of a metal", "method": {"name": "r²SCAN", "program": "dft", "known_error": "In our tests on 21 metals, its reflectance near 633 nm missed the measured one by 4 percentage points in the median, but by 19 to 28 in copper, TiN and AuAl₂, and in an earlier test by 38 in VN."}, "notes": ["The spectrum is that of independent particles, without local fields or spin–orbit coupling. The free electrons' damping isn't calculated, but taken as 0.1 eV. The transitions between bands are smeared by 0.1 eV, and their lifetimes, which would smooth peaks and dips, are left out.", "A reflectance is a flat surface's at normal incidence, and the colour is that of its mirror reflection in daylight. They and ε are means over polarisations. The film is free-standing and has that mean ε, and the sunlight is AM1.5G. The sphere is far smaller than the wavelength, and a value for a range is a mean over photon energy.", "r²SCAN puts the filled d bands of Au too high, so any transitions from them begin too low, in a true metal by some tenths of an eV.", "The lowest plasmon is taken as the first energy at which ε₁ rises through zero with an ε₂ under 2, or under 5 if that zero is sharp."], "structure": {"cell": {"a": 8.586, "c": 3.951}, "sites": [["Pd", "2a", 0, 0, 0], ["Pt", "8i", 0.3381, 0, 0], ["Au", "8h", 0.3341, 0.3341, 0]], "relaxed_in": "r²SCAN", "starting_structure": "a calculated one from the Alexandria database"}, "values": {"unscreened_plasma_energy_of_free_electrons_eV": 6.08, "least_unscreened_plasma_energy_over_polarisations_eV": 5.79, "polarisation_of_plasmon_and_onset": "along c", "lowest_plasmon_eV": null, "interband_onset_eV": null, "reflectance_percent": {"450 nm": 59, "550 nm": 65, "633 nm": 68, "650 nm": 69}, "permittivity_at_633_nm": {"ε1": -13, "ε2": 18}, "interband_ε2": {"0.5 eV": 76, "0.75 eV": 53, "1 eV": 41, "1.25 eV": 32, "1.5 eV": 26, "2 eV": 17, "3 eV": 10, "5 eV": 4.9}, "plasmonic_quality_−ε1/ε2_at_633_nm": 0.71, "colour_CIELAB": {"L*": 84, "a*": 1, "b*": 5, "C*": 5}, "sunlight_absorbed_by_an_opaque_piece_percent": 29, "daylight_through_a_10_nm_film_percent": 25, "width_of_hyperbolic_range_eV": 0.0, "absorption_of_a_small_sphere_in_water_um2_per_um3": {"400 to 700 nm": 18, "700 to 1350 nm": 3.4}, "mean_interband_ε2_from_800_to_2500_nm": 43}, "ground_state": {"method": "r²SCAN", "program": "dft", "energy_above_hull_meV_per_atom": 68, "magnetic_order": "none"}, "notes_on_the_results": {"notes": ["The free electrons' plasma energy is 6.08 eV (5.8 across c and 6.6 along c). The plasmon is given for light polarised along c, where the crystal conducts best. That polarisation's ε₁ first rises through zero at 5.37 eV, but with an ε₂ of 4.5 that is too damped to count as a plasmon. With such a loss a zero counts only if its width is under a fifth of its energy, and this one's width is 4.93 eV. That polarisation has no plasmon up to 24 eV.", "For light polarised along c, the ε₂ of the transitions between bands is already over 1 at 0.3 eV, the lowest energy that is looked at, so no onset is given.", "At 633 nm, depending on the polarisation, it reflects 68% across c and 70% along c, a contrast of 3 points by the unrounded values.", "Between 0.5 and 5 eV, a small sphere of it in water absorbs with its most prominent peak at 4.96 eV, where its cross-section for each volume is 84 μm² per μm³ and ε is −0.98 + 5.0i. The sphere's plasmon needs ε₁ near −3.5 and a small ε₂.", "From 5.38 eV to 5.44 eV, ε₁ is negative for one polarisation and positive for another. But to count as hyperbolic it has to be larger in size than ε₂ in both, and no such range is 0.05 eV wide. Within that stretch it comes nearest at 5.39 eV, where ε is −0.04 + 4.8i across c and 0.03 + 4.5i along c."]}, "run_times": {"this_property": ["r²SCAN single point with independent-particle optics (9 atoms, 375 k-points, 155 bands, k·p interpolation between the k-points): 2.5 min on 4 vCPUs (Intel Xeon)."]}}